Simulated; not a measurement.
{"formula": "KNaBi2Cl8", "space_group": "P2/m", "property": "effective masses", "method": {"name": "r²SCAN+rVV10 without spin–orbit coupling or phonons, as the bare bands' conductivity masses, averaged over each edge's carriers at 300 K", "program": "The DFT code and BoltzTraP2 26.3.1", "known_error": "Without spin–orbit coupling, masses in compounds of Tl, Pb, Bi, Po or At can be far off, and in our tests on two lead chalcogenides were about four times the measured ones or more."}, "notes": ["A carrier's mass is the harmonic mean over directions.", "The distance to the next band is the least at one k-point, among the states within 0.1 eV of the edge.", "Spin–orbit coupling on its heavy atoms can change the masses markedly.", "Coordinates of k are in the reciprocal axes of the conventional cell.", "The remaining notes are on the crystal's structure and ground state.", "Without spin–orbit coupling, the gap in r²SCAN+rVV10 of a compound of Pb, Bi or Po can be far wider than the real one, as it is in PbTe and Bi₂Te₃.", "With spin–orbit coupling a gap in r²SCAN+rVV10 is usually too narrow, so it needn't be nearer the real one than the gap without."], "values": {"electron_mass_mₑ": 0.79, "electron_masses_by_direction_mₑ": {"along b": 0.3, "along c": 2.1, "normal to the bc plane": 34}, "electron_density_of_states_mass_mₑ": 2.2, "effective_density_of_conduction_states_at_300_K_per_cm3": 8.1e+19, "conduction_bottom_at": "Γ", "distance_to_the_next_conduction_band_eV": 1.45, "hole_mass_mₑ": 1.6, "hole_masses_by_direction_mₑ": {"at 19° from [101]": 0.71, "at 20° from [10−1]": 3.2, "along b": 6.3}, "hole_density_of_states_mass_mₑ": 2.4, "effective_density_of_valence_states_at_300_K_per_cm3": 9.2e+19, "valence_top_at": "zone-boundary point k = (0.5, 0, 0)", "distance_to_the_next_valence_band_eV": 0.05}, "structure": {"cell": {"a": 6.439, "b": 8.377, "c": 6.637, "beta": 93.24}, "sites": [["K", "1a", 0, 0, 0], ["Na", "1b", 0, 0.5, 0], ["Bi", "2l", 0.5, 0.2562, 0.5], ["Cl", "2m", 0.2668, 0, 0.6291], ["Cl", "2n", 0.2608, 0.5, 0.6454], ["Cl", "4o", 0.2628, 0.2706, 0.1592]], "relaxed_in": "r²SCAN+rVV10", "starting_structure": "a calculated one from the Alexandria database"}, "ground_state": {"method": "r²SCAN+rVV10", "program": "dft", "energy_above_hull_meV_per_atom": 54, "magnetic_order": "none"}, "run_times": {"this_property": ["r²SCAN+rVV10 single point with band energies, 6 runs (12 atoms, 36 k-points): from 14 s (bands at 52 k-points) to 25 s (bands at 320 k-points) on 16 vCPUs (Intel Xeon), summing to 1.8 min.", "BoltzTraP2, band interpolation and Boltzmann transport (12 atoms, 3 bands, 819 irreducible k-points): 23 s on 4 vCPUs (AMD EPYC).", "Together these used 31 vCPU-minutes."]}}